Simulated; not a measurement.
{"formula": "Sc3Ir4Zn", "space_group": "R-3m", "property": "Bader charges", "method": {"name": "r²SCAN, with Bader's analysis of the density", "program": "our DFT code", "known_error": "In our tests on over 100 crystals, our DFT code's and VASP's mean charges of an element differed by 0.01 e in the median, and by about 0.3 e at most, in perchlorates, where our DFT code's match a calculation with all the electrons."}, "notes": ["Sites are numbered by element in the order of the structure's list, and are given only where an element's atoms differ by 0.05 e or more.", "A Bader charge is not an oxidation state: in a salt it's usually smaller, and in an alloy it also counts how the atoms share the space.", "Our own script averages the atoms' charges, and gives any maximum of the density on a bond between two like atoms of a non-metal or metalloid to those atoms.", "Electrons between the atoms, as in an electride, count as an atom's unless the density has a maximum there.", "The values leave out spin–orbit coupling."], "caution": "The crystal's structure or ground state is in some doubt; see the notes after the results.", "values": {"mean_charges_e": {"Sc": 1.62, "Ir": -1.34, "Zn": 0.48}, "charges_of_unlike_sites_e": {"Ir1": -1.26, "Ir2": -1.41}, "mean_basin_volumes_Å3": {"Sc": 9.1, "Ir": 21.9, "Zn": 11.2}}, "structure": {"cell": {"a": 4.472, "c": 21.842}, "sites": [["Sc", "3a", 0, 0, 0], ["Sc", "6c", 0, 0, 0.246], ["Ir", "6c", 0, 0, 0.1248], ["Ir", "6c", 0, 0, 0.3756], ["Zn", "3b", 0, 0, 0.5]], "relaxed_in": "r²SCAN", "starting_structure": "a guess, made by putting other elements into another crystal's structure, and relaxing or resizing it with learned potentials"}, "ground_state": {"method": "r²SCAN", "program": "our DFT code", "energy_above_hull_meV_per_atom": 14, "magnetic_order": "none"}, "notes_on_the_results": {"notes": ["The remaining notes are on the crystal's structure and ground state.", "Another structure of this formula, one from Alexandria in space group P4/mmm, lies 11 meV per atom below the crystal."]}, "run_times": {"this_property": ["Our DFT code, r²SCAN single point with Bader charges (8 atoms, 864 k-points): 20 s on 4 vCPUs (AMD EPYC)."]}}